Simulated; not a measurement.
{"formula": "C12H11NO3", "space_group": "P-1", "property": "band gap", "method": {"name": "HSE06, without phonons or spin–orbit coupling, but for the values that name the coupling", "program": "dft", "known_error": "In our tests on crystals of molecules or rare-gas atoms, HSE06's gap was 2 to 4.6 eV narrower than our G₀W₀'s and 3.8 narrower than one measured band gap, though 0.3 above one edge of absorption."}, "notes": ["Coordinates of k are in the reciprocal axes of the conventional cell."], "caution": "The crystal's structure or ground state is in some doubt; see the notes after the results.", "values": {"band_gap_eV": 4.23, "gap_type": "indirect", "valence_top_at": "zone-boundary point k = (0.5, −0.5, 0.5)", "conduction_bottom_at": "zone-boundary point k = (0, 0.5, 0)", "least_direct_gap_eV": 4.37, "least_direct_gap_at": "zone-boundary point k = (0, 0.5, 0)", "band_gap_with_spin_orbit_eV": 4.23}, "structure": {"cell": {"a": 3.877, "b": 10.827, "c": 11.909, "alpha": 105.19, "beta": 87.94, "gamma": 95.24}, "sites": [["C", "2i", -0.0087, 0.2677, 0.4867], ["C", "2i", 0.0587, 0.9437, 0.6474], ["C", "2i", 0.1292, 0.862, 0.5395], ["C", "2i", 0.134, 0.1081, 0.273], ["C", "2i", 0.1886, 0.3451, 0.0471], ["C", "2i", 0.1865, 0.3191, 0.4066], ["C", "2i", 0.2562, 0.2374, 0.299], ["C", "2i", 0.2541, 0.0443, 0.155], ["C", "2i", 0.3616, 0.3667, 0.1461], ["C", "2i", 0.4671, 0.2613, 0.1962], ["C", "2i", 0.4905, 0.4973, 0.2132], ["C", "2i", 0.5418, 0.7182, 0.2277], ["H", "2i", 0.0623, 0.6694, 0.4287], ["H", "2i", 0.1058, 0.2486, -0.0027], ["H", "2i", 0.1494, 0.0447, 0.6694], ["H", "2i", 0.1302, 0.4243, 0.0134], ["H", "2i", 0.2804, 0.8994, 0.4754], ["H", "2i", 0.2815, 0.4196, 0.4286], ["H", "2i", 0.1777, 0.2764, 0.7847], ["H", "2i", 0.2641, 0.7121, 0.7759], ["H", "2i", 0.4283, 0.7835, 0.1868], ["H", "2i", 0.4822, 0.7396, 0.3206], ["H", "2i", 0.436, 0.884, 0.9652], ["O", "2i", 0.2043, 0.9291, 0.1031], ["O", "2i", 0.3269, 0.483, 0.702], ["O", "2i", 0.3943, 0.5914, 0.1701], ["N", "2i", 0.4367, 0.1359, 0.114]], "relaxed_in": "r²SCAN+rVV10", "starting_structure": "a measured one from the Crystallography Open Database"}, "ground_state": {"method": "r²SCAN+rVV10", "program": "dft", "energy_above_hull_meV_per_atom": 204, "band_gap_eV": 3.35, "magnetic_order": "none"}, "notes_on_the_results": {"notes": ["Spin–orbit coupling doesn't change the gap in r²SCAN on this structure, and so is taken not to change HSE06's.", "The remaining notes are on the crystal's structure and ground state.", "Its volume ends 9% smaller and its cell's a ends 7% shorter than in the measured structure from which it began. The calculation leaves out thermal and zero-point expansion."]}, "run_times": {"this_property": ["HSE06 single point with band energies (54 atoms, 20 k-points, bands at 6 k-points): 24 s on 32 vCPUs (AMD EPYC).", "r²SCAN single point, 2 runs (54 atoms): 6 s (20 k-points) and 16 s (90 k-points) on 16 vCPUs (AMD EPYC).", "r²SCAN single point with band energies, 2 runs (54 atoms, 20 k-points): 13 s (bands at 59 k-points) and 22 s (bands at 114 k-points) on 16 vCPUs (AMD EPYC).", "r²SCAN+SOC single point with band energies (54 atoms, 20 k-points, with a search for the band edges over many further k-points): 40 s on 16 vCPUs (Intel Xeon).", "Together these used 39 vCPU-minutes.", "Of these, the runs added for a study of the band edges with spin–orbit coupling (methods run: r²SCAN, r²SCAN+SOC) used 26 vCPU-minutes.", "A calculation may also rest on runs that weren't added for it."]}}